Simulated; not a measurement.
{"formula": "Sb2S3", "space_group": "R-3m", "property": "spin–orbit splittings at the band edges", "method": {"name": "r²SCAN with spin–orbit coupling", "program": "dft", "known_error": "In our tests on 11 semiconductors with no atom heavier than tellurium, r²SCAN's split-off energies were typically 5% under the measured ones (in Carrier and Wei, arXiv:cond-mat/0403409), while its gaps are usually too narrow, and its spin splittings have had only one test against measurement (Sakano et al., arXiv:1205.3005)."}, "notes": ["The bands, and so the gap, were made self-consistent with spin–orbit coupling, with no atom moved.", "The crystal has an inversion, which with time reversal keeps every level twofold, so no band's spins are split.", "The remaining notes are on the crystal's structure and ground state.", "Without spin–orbit coupling, a narrow gap in r²SCAN+rVV10 of a compound of Sb, Te, Hg or Tl can be too wide as well as too narrow."], "caution": "The crystal's structure or ground state is in some doubt; see the notes after the results.", "values": {"r²SCAN_gap_without_the_coupling_eV": 0.57, "r²SCAN_gap_with_the_coupling_eV": 0.46, "valence_top_at": "Γ", "conduction_bottom_at": "Γ", "valence_spin_splitting_meV": 0, "valence_spin_splitting_coefficient_α_eV_Å": 0, "conduction_spin_splitting_meV": 0, "conduction_spin_splitting_coefficient_α_eV_Å": 0}, "measured": ["Measured on Sb2S3 (orthorhombic, Pnma): band gap 1.72 eV (298 K, direct).", "Measured on Sb2S3 (Pnma): band gap 1.62 eV.", "Measured on Sb2S3 (Pnma): band gap 1.78 eV (direct)."], "structure": {"cell": {"a": 3.891, "c": 27.869}, "sites": [["Sb", "6c", 0, 0, 0.3983], ["S", "3a", 0, 0, 0], ["S", "6c", 0, 0, 0.2172]], "relaxed_in": "r²SCAN+rVV10", "starting_structure": "a calculated one from the Alexandria database"}, "ground_state": {"method": "r²SCAN+rVV10", "program": "dft", "energy_above_hull_meV_per_atom": 76, "magnetic_order": "none"}, "notes_on_the_results": {"notes": ["Without the coupling, the conduction edge at Γ has three levels within 920 meV. With it, the second pair of levels there lies 880 meV higher than the first, and the third 1.24 eV higher. The closest fit to one threefold level has a split-off energy of 625 meV. That doesn't count as a value, since levels so far apart may be unrelated, and fit by chance.", "Without the coupling, the valence edge isn't a threefold level that lies clear of the other bands, so it gets no split-off energy.", "The remaining notes are on the crystal's structure and ground state.", "The crystal lies 76 meV per atom above another structure of this formula, one from the Materials Project in space group Pnma, whose strongest bonds, judged by their lengths, form chains."]}, "run_times": {"this_property": ["r²SCAN single point, 2 runs (5 atoms): 4 s (100 k-points) and 7 s (432 k-points) on 4 vCPUs (AMD EPYC).", "r²SCAN single point with band energies, 2 runs (5 atoms, 242 k-points): 9 s (bands at 104 k-points) and 9 s (bands at 7 k-points) on 4 vCPUs (AMD EPYC).", "r²SCAN+SOC single point with band energies (5 atoms, 121 k-points, with a search for the band edges over many further k-points): 5 s on 16 vCPUs (AMD EPYC).", "Together these used 3.3 vCPU-minutes."]}}